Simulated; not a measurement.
{"formula": "Y4SiTe2S", "space_group": "P2/m", "property": "band gap", "method": {"name": "HSE06, without phonons or spin–orbit coupling, but for the values that name the coupling", "program": "dft", "known_error": "In our tests HSE06 closed several narrow gaps, of up to 0.3 eV, and an optical one of 0.75 eV. A zero can also be false where the real crystal has a lower symmetry."}, "notes": ["The calculation keeps the crystal's symmetry, so it could miss a gap that needs orbitals or charges to order, or atoms to pair."], "structure": {"cell": {"a": 7.143, "b": 4.143, "c": 7.417, "beta": 108.88}, "sites": [["Y", "2m", 0.2598, 0, 0.7876], ["Y", "2n", 0.236, 0.5, 0.2159], ["Si", "1a", 0, 0, 0], ["Te", "1f", 0, 0.5, 0.5], ["Te", "1g", 0.5, 0, 0.5], ["S", "1e", 0.5, 0.5, 0]], "relaxed_in": "r²SCAN+rVV10", "starting_structure": "a calculated one from the Alexandria database"}, "values": {"band_gap_eV": 0.0, "band_gap_with_spin_orbit_eV": 0.0}, "ground_state": {"method": "r²SCAN+rVV10", "program": "dft", "energy_above_hull_meV_per_atom": 13, "band_gap_eV": 0.0, "band_gap_with_spin_orbit_eV": 0.0, "magnetic_order": "none"}, "notes_on_the_results": {"notes": ["When HSE06 is made self-consistent with spin–orbit coupling, there is still no gap."]}, "run_times": {"this_property": ["HSE06 single point with band energies (8 atoms, 80 k-points, bands at 9 k-points): 2.7 min on 16 vCPUs (AMD EPYC).", "r²SCAN+SOC single point with band energies (8 atoms, 140 k-points, with a search for the band edges over many further k-points): 17 s on 16 vCPUs (AMD EPYC).", "HSE06+SOC single point with band energies (8 atoms, 80 k-points, bands at 2 k-points): 33 min on 16 vCPUs (AMD EPYC).", "r²SCAN single point (8 atoms, 50 k-points): 9 s on 4 vCPUs (AMD EPYC).", "r²SCAN single point (8 atoms, 420 k-points): 12 s on 16 vCPUs (AMD EPYC).", "r²SCAN single point with band energies (8 atoms, 240 k-points, bands at 324 k-points): 13 s on 16 vCPUs (AMD EPYC).", "Together these used 9.7 vCPU-hours."]}}